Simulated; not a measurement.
{"material": "amorphous Ta₇₁Ti₂₉ oxide", "nominal_atomic_percent": {"O": 70.19, "Ta": 21.16, "Ti": 8.64}, "how_its_cells_were_made": "The learned potential PET-MAD-S 1.6 cooled 6 melts of about 104 atoms (starting temperature 3900 to 4500 K) at 86 to 98 K/ps, with its pressure corrected to DFT's, to 45% of their starting temperature, and then to 300 K in a few ps. VASP, in r²SCAN+rVV10 without spin, then relaxed each glass's atoms and volume at 0 K. Springs kept the hot anions from pairing. So fast a quench leaves more disorder than a real glass has, and the composition may really crystallise or unmix.", "cells": 6, "density": {"method": "The volume that VASP's r²SCAN+rVV10 gave after the learned potential's quench.", "known_error": "It was 4% from the measured density (root mean square) in 45 oxide glasses and dense films.", "g_per_cm3": 6.71}, "thermal_conductivity": {"method": "Calculated by the harmonic theory of Allen and Feldman, in r²SCAN+rVV10 without spin, by our plane-wave PAW DFT code. That relaxed each cell's atoms again at its volume, to 0.003 eV/Å, and found its force constants by perturbation theory, at 500 eV and Γ. They were interpolated to 4×4×4 wavevectors, with the long-ranged forces of the Born charges. A mode's diffusivity sums its couplings to the others by the heat flux, and we gave that sum's delta function a Gaussian's standard deviation of 1.1 meV, which is four spacings of the lower half of the modes. The modes have Bose–Einstein statistics, and the structure is frozen at every temperature. Anharmonicity, the long free paths of sound waves, any electrons' heat and a film's interfaces are left out.", "known_error": "It usually reads low, and it failed its check on films. For about 55 bulk oxide glasses at room temperature, it gave a median 0.8 of the measured value, and 0.65 to 1.1 for eight in ten. About a quarter of those were measured as diffusivities, which we multiplied by our own heat capacities. For 19 oxide and nitride films the median was 0.8 too, but that range was 0.5 to 1.6, and it predicted the changes between one laboratory's films no better than assuming none. In–Zn and In–Ga–Zn oxides read 0.45 to 0.75, and no oxide of Hf or Zr could be checked. Other temperatures are nearly unchecked, and the cold values can be much lower still, as Si₃N₄'s was at 100 K.", "numerical_tests": "In tests on three to fourteen oxide cells each, other k-points, a higher cutoff or HSE06 moved the value at 300 K by under 2%. Twice the atoms moved Al₂O₃'s by 2%, and SiO₂'s by −1 ± 8%. VASP's force constants, with our own sum, agreed within 3% in two cells.", "cautions": ["Some of these results are doubtful; see the notes after them."], "at_300_k_w_per_m_k": 0.73, "its_standard_error_over_the_cells": 0.02, "by_cell_at_300_k_w_per_m_k": {"1": 0.746, "2": 0.734, "3": 0.829, "4": 0.713, "5": 0.702, "6": 0.656}, "thermal_diffusivity_at_300_k_mm2_per_s": 0.318, "by_temperature_w_per_m_k": {"100 K": 0.365, "150 K": 0.502, "200 K": 0.602, "250 K": 0.675, "300 K": 0.73, "400 K": 0.802, "500 K": 0.845, "600 K": 0.871}, "notes_on_the_results": {"cautions": ["In cell 6, some interpolated modes away from Γ are imaginary, and are left out."]}}, "minimum_thermal_conductivity": {"method": "Cahill and Pohl's formula, for comparison, with the speeds of sound from Voigt's averages of VASP's r²SCAN+rVV10 elastic constants. For those a learned potential proposed how the ions follow a strain.", "known_error": "For about 75 oxides and nitrides, the value at 300 K was a median 1.0 times the measured one, and 0.7 to 1.6 for eight in ten. Such cells' Young's moduli average about a fifth under the measured ones, so the speeds are probably a tenth low.", "longitudinal_and_transverse_speeds_km_per_s": [4.35, 2.33], "at_300_k_w_per_m_k": 0.82, "at_high_temperature_w_per_m_k": 0.89}, "thermodynamics": {"method": "Our harmonic sums over the same r²SCAN+rVV10 modes of our DFT code, at constant volume.", "known_error": "They weren't checked against measurements. They leave out anharmonicity, expansion, the glass transition and the configurational entropy.", "heat_capacity_j_per_g_k": {"100 K": 0.143, "150 K": 0.213, "200 K": 0.268, "250 K": 0.31, "300 K": 0.341, "400 K": 0.383, "500 K": 0.408, "600 K": 0.423}, "vibrational_entropy_at_300_k_j_per_k_and_mole_of_atoms": 19.6, "zero_point_energy_mev_per_atom": 72.5}, "vibrations": {"method": "Our sums over the same harmonic r²SCAN+rVV10 modes and Allen–Feldman diffusivities of our DFT code, with the cells pooled. A participation ratio is 1 where all atoms share a mode's energy equally.", "known_error": "They weren't checked against measurements. In four cells of various glasses, VASP's wavenumbers agreed within about 5 cm⁻¹ (root mean square). So small a cell describes the lowest band poorly, and overstates a localised mode's participation ratio.", "columns": ["per cent of the modes", "their mean diffusivity in mm²/s", "per cent of the conductivity at 300 K", "their mean participation ratio at Γ", "per cent of the infrared intensity at Γ, by the Born charges of every cell"], "by_wavenumber_per_cm": {"0 to 100": [9.9, 0.507, 21.3, 0.23, 0.8], "100 to 200": [16.9, 0.344, 23.9, 0.37, 4.4], "200 to 300": [16.5, 0.32, 20.1, 0.4, 13.3], "300 to 400": [14.0, 0.287, 13.7, 0.37, 13.1], "400 to 500": [12.2, 0.213, 7.7, 0.29, 14.0], "500 to 600": [9.1, 0.204, 4.6, 0.21, 17.1], "600 to 700": [9.2, 0.24, 4.4, 0.23, 24.0], "700 to 800": [3.6, 0.218, 1.2, 0.19, 6.5], "800 to 900": [4.2, 0.39, 2.1, 0.23, 4.3], "900 to 1000": [3.9, 0.236, 0.9, 0.14, 2.4], "1000 to 1100": [0.4, 0.035, 0.0, 0.06, 0.1]}}, "dielectric_response": {"method": "Perturbation theory in r²SCAN+rVV10 by our DFT code, on a shifted 2×2×2 mesh, with the ions' part from the harmonic modes at Γ. One soft mode can dominate that part in a cell, so these are medians over every cell.", "known_error": "These weren't themselves checked against measurements. In 356 oxide cells both constants were a median 2% above those of a method in VASP, whose static constant erred by about 25% against measured oxides. That one was 1.6 to 1.8 times too high for five of nine films with much La or Zr, and only 0.4 to 0.6 of the four highest measured constants, those of Nb₂O₅, SrTa₂O₆, LaLuO₃ and a bismuth borate.", "electronic_dielectric_constant": 4.57, "static_dielectric_constant": 22.6, "mean_born_charges_e": {"O": -2.54, "Ta": 6.33, "Ti": 5.16}}, "run_times": ["r²SCAN+rVV10 relaxation, perturbation theory with a field and Allen–Feldman sums in our DFT code, 6 runs (104 atoms): 512 to 738 s each on 16 vCPUs (AMD EPYC)."]}